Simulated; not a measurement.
{"material": "Fd-3m YIr₂(110) on Fm-3m Rh₂P(110)", "family": "joints between two conductors", "design": {"substrate": "Rh2P", "film": "YIr2", "fit": 1}, "method": "One abrupt interface between two stoichiometric slabs in vacuum, at 0 K, with the film strained to the substrate. Indices are on the axes of each space group's standard setting. Each crystal was relaxed beforehand in r²SCAN+rVV10 in VASP. The learned potential PET-MAD ranked its faces and endings, and with D3 chose the arrangement, and but for magnetic metals and some other magnets set the film's thinning and inner displacements and each slab's far face, which DFT holds as they are. r²SCAN+rVV10 in our DFT code (PAW, 480 eV, dipole correction) relaxed up to 6 Å on each side of the interface, and the same atoms of each slab alone, for up to three pairs of endings. The values are those of the pair with the highest work of separation less the cost of its two cuts, which is the potential's less what the bare slabs gain in DFT.", "check_against_measurements": {"summary": "The works were compared with published values for 30 pairs. The 6 pairs of solid elements, whose values rest on estimated surface energies, were 0.27 J/m² off (root mean square), but the 24 of a metal on a carbide, nitride or boride, mostly measured as liquid drops and then raised by 28% (the median by which the solid metals' calculated surface energies exceed their liquids' measured surface tensions), were 1.3 J/m² too high on average, and their differences hardly beat predicting none (1.15 against 1.26 J/m²). The work functions of 41 faces, nearly all of elements, were 0.31 eV off, and 0.11 eV too low on average. Works between other compounds, and the distance, are unchecked. About a fifth of the library was added after this comparison: most of its magnets, ordered alloys and semimetals, every crystal of over 24 atoms, and those with Pr, Nd or a noble gas.", "properties": {"work of separation": {"bar": "missed, with an error in a change of 1.18 J/m², against a bar of 0.45 and 1.44 for predicting no change", "least_change_taken_as_resolved": "1.45 J/m²"}, "contact potential": {"bar": "missed, with an error in a change of 0.41 eV, against a bar of 0.30 and 0.82 for predicting no change", "least_change_taken_as_resolved": "0.45 eV"}}}, "warnings": ["Nothing tests how far the two crystals would react in time, or whether this interface could be grown. Other faces, endings or oxygen contents can give very different values."], "substrate": {"formula": "Rh2P", "space_group": "Fm-3m", "lattice_lengths_A": [5.498, 5.498, 5.498], "face": "(110)", "cells_in_the_ending": 1, "outer_planes_before_relaxing": "Rh₂P, Rh₂P at 1.9 Å", "on_the_relaxed_bare_face": "each element's outermost atom lies at a depth of 0.0 Å for Rh and 0.0 Å for P", "bare_work_function_eV": 4.88}, "film": {"formula": "YIr2", "space_group": "Fd-3m", "lattice_lengths_A": [7.514, 7.514, 7.514], "face": "(110)", "cells_in_the_ending": 1, "outer_planes_before_relaxing": "Ir₂, Y₂Ir₂ at 1.3 Å, Ir₂ at 2.7 Å", "on_the_relaxed_bare_face": "each element's outermost atom lies at a depth of 0.0 Å for Ir and 0.9 Å for Y", "note": "The lattice lengths are the unstrained crystal's, and the bare levels the strained film's.", "bare_work_function_eV": 4.49}, "fit": "1 cell of YIr₂(110) on 2 of Rh₂P(110), with [1-10] along [001], in 42.7 Å² and 66 atoms; the film is strained by +3.5% and +3.5% in the plane and −2.9% along its normal", "values": {"work_of_separation_J_per_m2": 3.87, "shortest_distance_across_A": 2.23, "contact_potential_eV": -0.38}, "standard_errors": {}, "definitions": {"work_of_separation_J_per_m2": "The energy to part the interface into two relaxed slabs, with the film still strained.", "shortest_distance_across_A": "The shortest distance between an atom of the substrate and one of the film.", "contact_potential_eV": "The film's work function less the substrate's, on the bare faces that join."}, "search": ["the learned potential PET-MAD, with D3's dispersion, relaxed 30 placings of 3 pairs of endings, and has a work of separation of 4.19 J/m² for this one", "Rh₂P ends, before relaxing and in one cell of its face, in Rh₂P, Rh₂P at 1.9 Å", "YIr₂ ends, before relaxing and in one cell of its face, in Ir₂, Y₂Ir₂ at 1.3 Å, Ir₂ at 2.7 Å"], "other_endings": ["in the same DFT with YIr₂ ending in Ir, Y₂Ir₂ at 1.3 Å, Ir₂ at 2.7 Å (the cut goes through a plane of Ir₂, and leaves it partly filled, with Ir), which ranks 0.49 J/m² behind: contact potential −0.68 eV and work of separation 3.31 J/m², with a bare work function of 4.20 eV for YIr₂ and Ir–Rh nearest across (its joined cell's furthest atom, of Y, moved 0.49 Å)", "in the same DFT with YIr₂ ending in Y₂Ir₂, Ir₂ at 1.3 Å, Y₂Ir₂ at 2.7 Å, which ranks 0.84 J/m² behind: contact potential −1.28 eV and work of separation 3.04 J/m², with a bare work function of 3.59 eV for YIr₂ and Ir–P nearest across (its joined cell's furthest atom, of Y, moved 0.39 Å)"], "bonding": "shortest distance across 2.23 Å (Ir–P, the film's atom first); contacts within 1.17 times their covalent radii and 0.7 Å of both atoms' shortest: Ir–P 4.7 per nm² at 2.23–2.37 Å, Ir–Rh 21.1 per nm² at 2.58–3.06 Å, Y–Rh 4.7 per nm² at 2.85–2.90 Å, Y–P 2.3 per nm² at 3.03 Å", "structure": {"cell_A": [[0.0, 5.498, 0.0], [-7.775, 0.0, 0.0], [0.0, 0.0, 35.84]], "symbols": "Rh Rh P Rh Rh P Rh Rh P Rh Rh P Rh Rh P Rh Rh P Rh Rh P Rh Rh P Rh Rh P Rh Rh P Rh Rh P Rh Rh P Y Y Ir Ir Ir Ir Y Y Ir Ir Ir Ir Y Y Ir Ir Ir Ir Y Y Ir Ir Ir Ir Y Y Ir Ir Ir Ir", "substrate_atoms": 36, "positions_from_the_learned_potential_A": [[-7.77, 4.12, 6.63], [-3.89, 1.38, 6.63], [-1.94, 2.75, 6.66], [-1.94, 1.37, 8.54], [-1.94, 4.13, 8.54], [-3.89, 0.0, 8.5], [-3.89, 4.13, 10.45], [-0.0, 1.37, 10.45], [-1.94, 2.75, 10.46], [-1.92, 1.39, 12.38], [-1.96, 4.14, 12.39], [-3.89, 5.5, 12.37], [-3.91, 4.13, 14.38], [-3.85, 1.43, 14.24], [-1.94, 2.8, 14.34], [-2.01, 1.58, 16.34], [-1.8, 4.22, 16.4], [-3.62, 0.11, 16.08], [-3.89, 4.12, 6.63], [-0.0, 1.38, 6.63], [-5.83, 2.75, 6.66], [-5.83, 1.37, 8.54], [-5.83, 4.13, 8.54], [-7.78, 0.0, 8.5], [-7.77, 4.13, 10.45], [-3.89, 1.37, 10.45], [-5.83, 2.75, 10.46], [-5.85, 1.35, 12.39], [-5.83, 4.11, 12.4], [-0.01, 0.0, 12.39], [-0.02, 4.12, 14.3], [-0.02, 1.38, 14.36], [-5.84, 2.69, 14.32], [-5.69, 0.96, 16.15], [-6.12, 3.61, 16.42], [-7.72, 5.46, 16.23], [-4.79, 1.7, 29.21], [-6.99, 4.45, 29.2], [-2.0, 0.33, 29.04], [-2.0, 3.07, 29.04], [-4.02, 4.44, 28.18], [-7.75, 1.7, 28.18], [-1.08, 4.45, 26.66], [-2.93, 1.7, 26.66], [-5.89, 3.08, 26.77], [-5.89, 0.33, 26.77], [-0.04, 1.69, 25.52], [-3.97, 4.45, 25.52], [-4.94, 1.7, 24.18], [-6.84, 4.45, 24.18], [-2.01, 0.33, 24.18], [-2.0, 3.08, 24.18], [-3.95, 4.45, 22.89], [-0.06, 1.7, 22.89], [-1.08, 4.46, 21.57], [-2.95, 1.72, 21.53], [-5.89, 3.08, 21.57], [-5.88, 0.35, 21.55], [-0.04, 1.72, 20.31], [-3.94, 4.51, 20.34], [-4.77, 1.68, 18.81], [-7.0, 4.49, 18.99], [-1.97, 0.29, 18.94], [-2.03, 3.02, 18.88], [-4.1, 4.35, 17.85], [-7.67, 1.73, 17.8]], "relaxed_positions_A": [[-7.77, 4.12, 6.63], [-3.89, 1.38, 6.63], [-1.94, 2.75, 6.66], [-1.94, 1.37, 8.54], [-1.94, 4.13, 8.54], [-3.89, 0.0, 8.5], [-3.89, 4.13, 10.45], [-0.0, 1.37, 10.45], [-1.94, 2.75, 10.46], [-1.91, 1.4, 12.39], [-1.97, 4.15, 12.41], [-3.89, 5.5, 12.39], [-3.92, 4.13, 14.42], [-3.85, 1.42, 14.26], [-1.94, 2.81, 14.37], [-2.01, 1.56, 16.35], [-1.8, 4.22, 16.44], [-3.64, 0.11, 16.11], [-3.89, 4.12, 6.63], [-0.0, 1.38, 6.63], [-5.83, 2.75, 6.66], [-5.83, 1.37, 8.54], [-5.83, 4.13, 8.54], [-7.78, 0.0, 8.5], [-7.77, 4.13, 10.45], [-3.89, 1.37, 10.45], [-5.83, 2.75, 10.46], [-5.85, 1.35, 12.4], [-5.82, 4.11, 12.41], [-0.01, 0.0, 12.4], [-0.01, 4.13, 14.33], [-0.02, 1.4, 14.38], [-5.84, 2.69, 14.33], [-5.71, 0.96, 16.17], [-6.13, 3.62, 16.46], [-7.74, 5.47, 16.25], [-4.8, 1.71, 29.23], [-7.01, 4.46, 29.23], [-2.02, 0.33, 29.06], [-2.01, 3.08, 29.07], [-4.03, 4.45, 28.21], [-7.77, 1.71, 28.21], [-1.09, 4.46, 26.69], [-2.94, 1.71, 26.69], [-5.9, 3.08, 26.8], [-5.9, 0.34, 26.8], [-0.05, 1.7, 25.55], [-3.99, 4.46, 25.55], [-4.95, 1.71, 24.21], [-6.86, 4.46, 24.21], [-2.02, 0.33, 24.21], [-2.02, 3.09, 24.21], [-3.96, 4.46, 22.91], [-0.08, 1.71, 22.91], [-1.11, 4.46, 21.61], [-2.97, 1.72, 21.57], [-5.9, 3.08, 21.63], [-5.88, 0.36, 21.59], [-0.05, 1.73, 20.36], [-3.98, 4.49, 20.37], [-4.77, 1.66, 18.83], [-7.02, 4.49, 19.02], [-1.99, 0.3, 19.05], [-2.01, 3.02, 18.93], [-4.08, 4.32, 17.87], [-7.68, 1.73, 17.84]], "largest_force_eV_per_A": 0.016}, "run_times": ["structure search with the learned potential PET-MAD and D3 (66 atoms): 197 s on 16 vCPUs (AMD EPYC).", "r²SCAN+rVV10 relaxation of a slab in our DFT code, 7 runs (30 to 66 atoms): 24 to 183 s each on 16 vCPUs (AMD EPYC).", "r²SCAN+rVV10 single point of a slab in our DFT code, 7 runs (30 to 66 atoms): 21 to 115 s each on 16 vCPUs (AMD EPYC)."]}